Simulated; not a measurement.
{"formula": "Y2S", "space_group": "P4/nmm", "property": "magnetic ground state among collinear orders", "method": {"name": "r²SCAN+rVV10", "program": "dft", "known_error": "On metals with no moment on V to Ni or in an f shell in our tests, it told rightly whether a magnet has a net moment or is an antiferromagnet in 4 of 7, gave moments to 7 of 18 that have no magnetic order, and made weak magnets' moments several times too large. Its competing phases and elements may have used any of our builds. Put on one zero, their energies agreed within 0.13 meV per atom in nine of ten, but about one magnetic run in fifty ended in another state."}, "notes": ["The moments are spins alone, and a site's is that within a sphere whose radius is about 0.4 of its atom's shortest bond.", "A label such as Y1 counts that element's sites, in the structure's order."], "caution": "Some of these results are doubtful; see the notes after them.", "structure": {"origin_choice": 2, "cell": {"a": 3.895, "c": 10.13}, "sites": [["Y", "2c", 0.25, 0.25, 0.104], ["Y", "2c", 0.25, 0.25, 0.6429], ["S", "2c", 0.25, 0.25, 0.3749]], "relaxed_in": "r²SCAN+rVV10", "starting_structure": "a calculated one from the Open Quantum Materials Database"}, "values": {"magnetic_order": "antiferromagnetic", "kind_of_order_is_decided_in_this_method": true, "net_moment_μB_per_formula_unit": 0.0, "site_moments_μB": {"Y1": [0.12, -0.12], "Y2": [0.05, -0.05]}, "list_of_orders": [{"order": "the ground state's order", "energy_meV_per_magnetic_atom": -17.3}, {"order": "parallel spins", "energy_meV_per_magnetic_atom": -13.5}, {"order": "no moments", "energy_meV_per_magnetic_atom": 0}]}, "ground_state": {"method": "r²SCAN+rVV10", "program": "dft", "energy_above_hull_meV_per_atom": 9}, "notes_on_the_results": {"notes": ["By their coarse meshes of k-points, the list's energies can be several meV off.", "Spins are parallel out to 7.79 Å, and opposed in all of the Y1–Y1 pairs at 8.48 Å and in none at 8.53 Å. The spins form (001) layers 2.1 to 8.0 Å apart, two up and two down. Only some starts reach its moments, and DFT often gives such a metal moments that the real one lacks, so this one's may not be real.", "This is the lowest state found from eight collinear starts. The list's distances and energies, per magnetic atom, are from rougher runs with fewer k-points, on the structure relaxed from parallel spins. With the two compared states relaxed and with the full k-points, this state lies 7.5 meV per magnetic atom below parallel spins. The atoms that count as magnetic here are half of the Y."]}}